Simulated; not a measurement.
{"property": "core-level binding energies and their shifts (XPS)", "surface": "bare Mo(110)", "species": "What this step leaves on the surface.", "step": "Dissociative adsorption, on bare Mo(110): aniline dissociates at a bond to H", "equation": "aniline → NHPh* + H*", "notation": "A star marks what is bound to the surface.", "molecules": ["aniline"], "structure_from": "r²SCAN+rVV10 in our DFT code relaxed it, after a search with a learned potential. In that functional the step's energy is -4.07 eV, where a negative one is downhill. That doesn't show that the step occurs, and the product may have lower forms.", "series": ["Core levels after a step on several surfaces: aniline dissociates at a bond to H, changing the surface", "Core levels after a step on bare Mo(110): HY dissociates at a bond to H, changing the molecule HY"], "slab": "The slab was cut from the bulk crystal, with 4 atomic layers. The lowest 2 are held at the bulk's places. Here its cell has 64 Mo, N, 6 C and 7 H in all, on 1.12 nm², which makes 0.89 of the added species per nm².", "definition": "A binding energy is the energy that takes one electron out of that atom's core shell, with the other electrons relaxed and the nuclei held, as in the main line of an X-ray photoelectron spectrum (XPS). It counts from the Fermi level. For a shift from a gas, the clean face's work function is added. A shift is this line less the other, so that a positive one is a higher binding energy. Its initial-state part is the change in the depth of the shell's Kohn–Sham level without a hole, and its final-state part is the rest, which is negative where the hole is better screened. Satellites, multiplets and vibrations are left out.", "method": "Plane-wave PAW DFT in VASP 6.6.1, in r²SCAN, RPBE and PBEsol, all on that one structure, with a cutoff of 450 eV, real-space projectors, Gaussian smearing of 0.15 eV, a Γ-centred 3×3 mesh, and the Coulomb kernel cut off across the vacuum. The PAW files are Mo_sv, N_GW, C and H. Each energy is the difference of two self-consistent total energies, with and without the hole (ΔSCF). The hole is spherical and has no spin, and the rest of the core is frozen. The runs have no spin. The electron goes to the Fermi level. Our own classical correction, for a charge and its mirror image with the calculated dipole, takes out the repulsion of the hole's periodic images. Charges are Bader's, from critic2, and count the hole's own. They're only a rough guide to a shift, since a hole makes its atom's basin swell, and the border between two atoms of one element moves easily. So a species' gain of Bader electrons overstates what the hole draws from the slab, most of all where its atom is bonded to the surface. A bond here is a distance within about 0.4 Å of the sum of two covalent radii.", "scale": "The calculation gives only differences, so each functional is made to match one measured line of each element, which no shift depends on: N 1s at 405.52 eV in NH3 gas (as given by Jana and Herbert, 2023); C 1s at 290.84 eV in CH4 gas (as given by Wang and Chong, 2025); Mo 3d5/2 at 227.9 eV from the Fermi level in molybdenum (as given by the X-Ray Data Booklet).", "known_errors": "Our lab check was on faces of metals, clean and with atoms or small molecules. r²SCAN missed 19 measured shifts of the substrate's own top atoms by 0.07 eV on average, or 20% of their mean size (RPBE by 0.06 eV and PBEsol by 0.06 eV), and by 0.1 at most, and had the right sign in 15 of the 15 of 0.2 eV or more. It missed 34 binding energies by 0.20 eV on average, or 0.05% (RPBE by 0.26 eV and PBEsol by 0.27 eV), and by 0.7 at most. In a change of those from one species or surface to another it missed by 0.29 eV, or 23% of the changes' mean size. That met our own marks. It had no case like this one, with such a species on this sort of substrate, so these values' errors may be larger. On the molecules by which we chose the PAW files, r²SCAN's shifts differed on average from those of all-electron PySCF, whose whole core relaxes, by 0.04 eV for N (1%; 8 molecules; 0.02 eV in the final-state part alone), 0.05 eV for C (1%; 10 molecules; 0.03 eV in the final-state part alone) and 0.17 eV for Mo (3%; 4 molecules; 0.04 eV in the final-state part alone). In tests on Al, Cu or Ru, a line moved by 0.02 eV on average and 0.07 at most with the holes twice as far apart, at the same coverage (6 holes, in PBEsol); by 0.01 eV on average and 0.02 at most with a finer k-mesh (6 holes, in PBEsol); by 0.04 eV on average and 0.14 at most with a cutoff of 600 eV and exact projectors (6 holes, in r²SCAN). At the top of a tall species the holes' distance moved one by 0.11 eV. No thicker slab of a metal was tested. No shift of a surface species from a free molecule was checked against measurements, and such a one also has the error of the face's vacuum level. The lines are for this coverage, and include the field of the species in the other cells. In three PBEsol tests outside metals, a quarter of the coverage moved a line by 0.14 to 0.37 eV, or 14 to 27% of the species' change to the vacuum level. A line also depends on its structure: bonds 0.02 Å shorter moved one molecule's Hf 4f by 0.22 eV.", "not_calculated": "The lines of 2 further sorts of atom in or beside the species.", "substrate": {"about": "Its own lines are of a hole in a supercell of 64 atoms of the bulk crystal, at the slab's calculated lattice. The scales' crystals have lattices of their own, so even a pure metal's line can differ a little from the one that sets its scale.", "binding_energy_eV": {"Mo 3d5/2": {"r²SCAN": 227.9, "RPBE": 227.9, "PBEsol": 227.9}}, "clean_face's_work_function_eV": {"r²SCAN": 4.63, "RPBE": 4.45, "PBEsol": 4.74}, "work_function_with_the_species_in_r²SCAN_eV": 3.87}, "lines": [{"line": "N 1s", "atom": "N1", "which_is": "N in C6H6N, bonded to H and C, and to 2 Mo of the surface", "atoms_like_it_with_itself": 1, "bond_lengths_ang": {"H": [1.02], "C": [1.41], "surface Mo": [2.22, 2.23]}, "height_over_the_clean_face's_outermost_heavy_atom_ang": 1.8, "binding_energy_eV": {"r²SCAN": 398.49, "RPBE": 398.5, "PBEsol": 398.63}, "shifts": [{"from": "free aniline's N bonded to 2 H and C", "eV": {"r²SCAN": -2.16, "RPBE": -2.26, "PBEsol": -1.94}, "initial-state_part_in_r²SCAN_eV": 1.48, "final-state_part_in_r²SCAN_eV": -3.64}], "in_r²SCAN": {"bader_charge_without_and_with_the_hole_e": [-1.32, -1.28], "species'_gain_of_bader_electrons_with_the_hole": 0.71, "correction_for_the_hole's_images_already_included_eV": 0.0}}, {"line": "C 1s", "atom": "C2", "which_is": "C in C6H6N, bonded to H and 2 C, and to 2 Mo of the surface", "atoms_like_it_with_itself": 2, "bond_lengths_ang": {"H": [1.09], "C": [1.43, 1.45], "surface Mo": [2.53, 2.64]}, "height_over_the_clean_face's_outermost_heavy_atom_ang": 2.3, "binding_energy_eV": {"r²SCAN": 284.59, "RPBE": 284.58, "PBEsol": 284.68}, "shifts": [{"from": "free aniline's C bonded to H and 2 C (the mean of 2 such atoms, at 289.86 eV in r²SCAN)", "eV": {"RPBE": -0.75, "PBEsol": -0.53}, "initial-state_part_in_r²SCAN_eV": 2.15, "final-state_part_in_r²SCAN_eV": -2.79}], "in_r²SCAN": {"bader_charge_without_and_with_the_hole_e": [-0.17, -1.25], "species'_gain_of_bader_electrons_with_the_hole": 0.82, "range_of_the_like_atoms'_initial-state_shifts_from_this_one_eV": [0.0, 0.05], "correction_for_the_hole's_images_already_included_eV": 0.0}}, {"line": "C 1s", "atom": "C3", "which_is": "C in C6H6N, bonded to H and 2 C, and to Mo of the surface", "atoms_like_it_with_itself": 2, "bond_lengths_ang": {"H": [1.08], "C": [1.43, 1.46], "surface Mo": [2.25]}, "height_over_the_clean_face's_outermost_heavy_atom_ang": 2.3, "binding_energy_eV": {"r²SCAN": 283.94, "RPBE": 283.96, "PBEsol": 284.06}, "shifts": [{"from": "free aniline's C bonded to H and 2 C (the mean of 2 such atoms, at 290.08 eV in r²SCAN)", "eV": {"r²SCAN": -1.5, "RPBE": -1.55, "PBEsol": -1.33}, "initial-state_part_in_r²SCAN_eV": 1.34, "final-state_part_in_r²SCAN_eV": -2.84}], "in_r²SCAN": {"bader_charge_without_and_with_the_hole_e": [-0.19, -1.27], "species'_gain_of_bader_electrons_with_the_hole": 0.86, "range_of_the_like_atoms'_initial-state_shifts_from_this_one_eV": [0.0, 0.23], "correction_for_the_hole's_images_already_included_eV": -0.01}}, {"line": "C 1s", "atom": "C4", "which_is": "C in C6H6N, bonded to H and 2 C, and to Mo of the surface", "atoms_like_it_with_itself": 1, "bond_lengths_ang": {"H": [1.1], "C": [1.43, 1.45], "surface Mo": [2.39]}, "height_over_the_clean_face's_outermost_heavy_atom_ang": 2.1, "binding_energy_eV": {"r²SCAN": 284.51, "RPBE": 284.52, "PBEsol": 284.62}, "shifts": [{"from": "free aniline's C bonded to H and 2 C (the mean of 2 such atoms, at 289.86 eV in r²SCAN)", "eV": {"r²SCAN": -0.71, "RPBE": -0.81, "PBEsol": -0.59}, "initial-state_part_in_r²SCAN_eV": 2.13, "final-state_part_in_r²SCAN_eV": -2.84}], "in_r²SCAN": {"bader_charge_without_and_with_the_hole_e": [-0.24, -1.26], "species'_gain_of_bader_electrons_with_the_hole": 0.83, "correction_for_the_hole's_images_already_included_eV": 0.0}}, {"line": "C 1s", "atom": "C5", "which_is": "C in C6H6N, bonded to N and 2 C, and to Mo of the surface", "atoms_like_it_with_itself": 1, "bond_lengths_ang": {"N": [1.41], "C": [1.45, 1.45], "surface Mo": [2.18]}, "height_over_the_clean_face's_outermost_heavy_atom_ang": 2.1, "binding_energy_eV": {"r²SCAN": 285.22, "RPBE": 285.19, "PBEsol": 285.32}, "shifts": [{"from": "free aniline's C bonded to N and 2 C", "eV": {"r²SCAN": -1.48, "RPBE": -1.56, "PBEsol": -1.34}, "initial-state_part_in_r²SCAN_eV": 1.59, "final-state_part_in_r²SCAN_eV": -3.07}], "in_r²SCAN": {"bader_charge_without_and_with_the_hole_e": [0.27, -0.85], "species'_gain_of_bader_electrons_with_the_hole": 0.9, "correction_for_the_hole's_images_already_included_eV": 0.0}}, {"line": "Mo 3d5/2", "atom": "Mo6", "which_is": "surface Mo bonded to 10 Mo, and to 3 C of the species", "atoms_like_it_with_itself": 1, "bond_lengths_ang": {"Mo": "2.64 to 3.19", "species C": [2.2, 2.39, 2.56]}, "height_over_the_clean_face's_outermost_heavy_atom_ang": 0.0, "binding_energy_eV": {"r²SCAN": 227.68, "RPBE": 227.68, "PBEsol": 227.69}, "shifts": [{"from": "the substrate's own line", "eV": {"r²SCAN": -0.21, "RPBE": -0.21, "PBEsol": -0.21}, "initial-state_part_in_r²SCAN_eV": -0.13, "final-state_part_in_r²SCAN_eV": -0.08}], "in_r²SCAN": {"bader_charge_without_and_with_the_hole_e": [0.31, -0.16], "correction_for_the_hole's_images_already_included_eV": 0.0}}, {"line": "Mo 3d5/2", "atom": "Mo7", "which_is": "surface Mo bonded to H and 10 Mo", "atoms_like_it_with_itself": 3, "bond_lengths_ang": {"H": [1.94], "Mo": "2.60 to 3.14"}, "height_over_the_clean_face's_outermost_heavy_atom_ang": 0.0, "binding_energy_eV": {"r²SCAN": 227.73, "RPBE": 227.72, "PBEsol": 227.71}, "shifts": [{"from": "the substrate's own line", "eV": {"r²SCAN": -0.17, "RPBE": -0.18, "PBEsol": -0.18}, "initial-state_part_in_r²SCAN_eV": -0.08, "final-state_part_in_r²SCAN_eV": -0.09}], "in_r²SCAN": {"bader_charge_without_and_with_the_hole_e": [0.14, -0.31], "correction_for_the_hole's_images_already_included_eV": 0.0}}, {"line": "Mo 3d5/2", "atom": "Mo8", "which_is": "surface Mo bonded to 10 Mo, and to 2 C and N of the species", "atoms_like_it_with_itself": 1, "bond_lengths_ang": {"Mo": "2.66 to 3.22", "species C": [2.18, 2.53], "species N": [2.23]}, "height_over_the_clean_face's_outermost_heavy_atom_ang": 0.0, "binding_energy_eV": {"r²SCAN": 227.77, "RPBE": 227.78, "PBEsol": 227.78}, "shifts": [{"from": "the substrate's own line", "eV": {"r²SCAN": -0.13, "RPBE": -0.12, "PBEsol": -0.12}, "initial-state_part_in_r²SCAN_eV": -0.04, "final-state_part_in_r²SCAN_eV": -0.09}], "in_r²SCAN": {"bader_charge_without_and_with_the_hole_e": [0.33, -0.12], "correction_for_the_hole's_images_already_included_eV": 0.0}}, {"line": "Mo 3d5/2", "atom": "Mo9", "which_is": "surface Mo bonded to 10 Mo, and to 2 C of the species", "atoms_like_it_with_itself": 1, "bond_lengths_ang": {"Mo": "2.70 to 3.19", "species C": [2.25, 2.64]}, "height_over_the_clean_face's_outermost_heavy_atom_ang": 0.1, "binding_energy_eV": {"r²SCAN": 227.87, "RPBE": 227.84, "PBEsol": 227.84}, "shifts": [{"from": "the substrate's own line", "eV": {"r²SCAN": -0.02, "RPBE": -0.06, "PBEsol": -0.05}, "initial-state_part_in_r²SCAN_eV": 0.09, "final-state_part_in_r²SCAN_eV": -0.11}], "in_r²SCAN": {"bader_charge_without_and_with_the_hole_e": [0.28, -0.18], "correction_for_the_hole's_images_already_included_eV": 0.0}}], "agreement_of_the_functionals": {"shifts_whose_sign_they_agree_on": 8, "shifts_whose_sign_they_disagree_on": 0, "other_shifts_within_0.1_eV_of_zero_in_one_or_more": 1, "their_mean_span": "0.14 eV, or 18% of the shifts' mean size"}, "clean_face's_top_atoms'_binding_energies_in_r²SCAN_eV": ["Mo bonded to 10 Mo, 0.0 Å deep: 227.71", "Mo bonded to 14 Mo, 2.1 Å deep: 228.03"], "structure": {"about": "In Å, with z along the outward normal. The atoms with lines are numbered, and the rest of the species and the slab's nearest atoms follow.", "cell_ang": [[10.891, 0.0, 0.0], [-3.63, 10.268, 0.0], [0.0, 0.0, 20.0]], "atoms": ["N1 0.00 0.00 0.00", "C2 2.43 0.00 0.44", "C3 3.68 -0.71 0.50", "C4 1.14 -2.16 0.27", "C5 1.18 -0.71 0.30", "Mo6 2.18 -2.87 -1.77", "Mo7 3.17 2.35 -1.83", "Mo8 1.29 -0.16 -1.81", "Mo9 3.98 -0.24 -1.68", "C 2.38 -2.88 0.42", "C 3.62 -2.14 0.21", "H -0.03 0.90 0.47", "H 0.22 -2.63 0.62", "H 2.39 -3.85 0.89", "H 4.53 -2.71 0.47", "H 4.51 -0.31 1.06", "H 2.40 1.03 0.78", "H 1.86 3.23 -0.71", "Mo -1.43 -0.21 -1.69", "Mo 4.96 -2.85 -1.80", "Mo -0.53 -2.82 -1.82", "Mo 4.02 3.62 -3.93", "Mo 3.06 -5.35 -1.83", "Mo 2.24 1.06 -3.97", "Mo 5.83 2.32 -1.81", "Mo 1.29 -4.09 -3.99", "Mo 0.38 -1.52 -3.94", "Mo 3.11 -1.50 -3.97", "Mo 2.18 4.91 -1.79", "Mo 0.37 2.44 -1.84", "Mo 6.76 -0.24 -1.81", "Mo 4.94 1.05 -3.97", "Mo -0.52 1.04 -3.95", "Mo 4.02 -4.07 -3.95", "Mo 0.38 -5.40 -1.84", "Mo 1.29 3.63 -3.96", "Mo 4.93 4.91 -1.82", "Mo 5.83 -1.51 -3.93", "Mo 1.30 -7.92 -1.81"]}, "run_times": ["the ground state of a slab in VASP, in PBEsol and then RPBE and then r²SCAN (78 atoms): 2,284 s on 16 vCPUs (AMD EPYC).", "a core hole of a slab in VASP, in PBEsol and then RPBE and then r²SCAN, 9 runs (78 atoms): 1,648 to 3,188 s each on 16 vCPUs (AMD EPYC, Intel Xeon)."]}